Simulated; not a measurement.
{"formula": "GaAs", "crystal": "GaAs", "space_group": "F-43m", "property": "how much a point defect lowers the lattice thermal conductivity", "of": {"defect": "O on As's site", "site": "4c (0.25, 0.25, 0.25)", "charge": 0, "unpaired_electrons": 1, "guest's_distance_from_that_site_in_r²SCAN_Å": 0.61, "masses_amu": {"O": 16.0, "As": 74.9}, "1e20_per_cm3_as_percent_of_the_atoms": 0.23}, "series": ["Defects on As's site in GaAs, at a charge of 0, as scatterers of heat", "O on As's site in GaAs, at each charge, as a scatterer of heat", "O on As's site in different crystals, at a charge of 0, as a scatterer of heat"], "method": {"programs": "VASP 6.6.1 for the forces, phono3py 4.13 for three-phonon scattering and the Boltzmann equation, FourPhonon 1.3 for four-phonon scattering, and our own scripts for the sum over the three lowest branches, isotope scattering (by Tamura's formula), relaxations, force constants and T-matrix", "steps": ["The defect's spin and starting structure were taken from a separate search of ours in VASP, among several structures. By that search's energies in r²SCAN, set against HSE06's band edges, this isn't its stable charge at any Fermi level.", "It was relaxed in r²SCAN in supercells of 64 and 216 sites, and from r²SCAN's structure in HSE06 and in PBEsol in 64, each at that method's own lattice constants, with its spin held. Since one k-point can distort a defect in the small supercell, r²SCAN relaxed it there with 4 symmetric ones, and the force that one alone then leaves was taken out of the other two methods' first relaxations. Its distances and stretching constants are given for the large supercell in r²SCAN, and for the small one in the other two. ", "In each of those, force constants were calculated for the guest and its first neighbours, and for any far-moved or spin-bearing atoms and their neighbours, by moves of ±0.02 Å, with symmetry used for equivalent atoms. In r²SCAN's small supercell that was done for the nearest 17 atoms, out to about the second neighbours, and every method takes the outer ones' part from there. HSE06 and PBEsol take the change from the small supercell to the large one from r²SCAN. Further out, to about 11 Å, the change in the force constants comes from the defect's strain and the pure crystal's third-order constants.", "Each phonon's rate of scattering is the T-matrix's, which holds to all orders for one defect in an endless crystal (after Mingo and others, 2010). It's averaged over the defect's orientations, multiplied by the concentration, and added to the phonon's other rates. A rate that is given for a frequency is a weighted mean over the phonons within about 12% of it, each scaled to it as the fourth power (or within about 20% and as the square, for the pure crystal's). So near a sharp resonance it can be far from the rate at that very frequency. Mass and bonds interfere, so their separate parts don't add up to the whole. A resonance here is a frequency at which one scattering channel's phase shift rises through an odd multiple of π/2, where that channel scatters as strongly as it can. It may be sharp or very broad, and is counted only if the shift goes on by at least 0.1π before it falls back. The shifts are found with the crystal's spectrum smoothed over about 0.2% of its highest frequency, so a resonance that needs a sharper feature of that spectrum, such as a flat band's edge, isn't counted. In 200 tests on coarser grids of frequencies and wavevectors, 96% gave the same result within 3%. In the others the lowest resonance moved by up to 60%, or was found on only one grid.", "The pure crystal was relaxed in each method, at 0 K and with no thermal expansion. HSE06's was relaxed in r²SCAN with the hybrid's change in the forces and stress added, as found in a supercell of 64 atoms.", "Its harmonic force constants come from moving each atom by ±0.02 Å, in r²SCAN in a supercell of 216 atoms. HSE06's and PBEsol's are those, plus the method's own difference from r²SCAN in 64 atoms. Each supercell has one k-point, away from Γ, and a cutoff of 420 eV. The host's Ga has its d shell in the PAW core. The dipoles' long-range part has VASP's Born charges in PBEsol, and the electronic permittivity in r²SCAN from our DFT code. It's multiplied by 1.01 in HSE06 and 0.88 in PBEsol, as fitted to their distant force constants.", "Its third- and fourth-order constants were fitted to the forces in small, randomly shaken supercells, in r²SCAN and in PBEsol. HSE06 has no fit of its own. It takes r²SCAN's, with the third order multiplied by 1.03, the ratio of the two methods' cubic forces in one shaken supercell.", "The conductivity is the lattice's alone, with three-phonon, four-phonon and natural isotope scattering, and is a mean over directions unless one is named. Relaxation times were summed over a mesh of 29,791 wavevectors, except in the three lowest branches, which our own script summed over 6,000 distinct ones that crowd towards Γ. There the three- and four-phonon rates are interpolated, with the three-phonon ones near Γ calculated on meshes two and four times as fine. For longer waves than were calculated, both are taken to fall as the square of the frequency. What the full solution of the Boltzmann equation adds to the relaxation times' result was taken from a mesh of 9,261 wavevectors, and the tunnelling between branches was added."], "known_error": "This method missed our pass mark against measurements at 300 K. For 11 impurities that give few free carriers, r²SCAN's added thermal resistivity is typically off by a factor of 1.6, either way, where the mark was 1.5. The worst three are off by 2.5 to 3, and the conductivity itself typically by 22%. Of 21 pairs of their samples that differ clearly, 15 are in the right order. A twelfth impurity gave no result. The change in the force constants is cut off beyond the nearest atoms, in every method alike. Against r²SCAN's own forces for a frozen sound wave, on ten dopants, that put the bonds' part of the scattering off by about 10% in the middle of the acoustic band, and by a typical factor of 1.5 (2.7 at worst) at the lowest frequencies tested, either way. Against published calculations of 12 defects, r²SCAN's added resistivity is within 40% for nine. For three shallow dopants it's about two to four times smaller than theirs, which we haven't explained."}, "results": {"r²SCAN": {"mean_conductivity_at_300_K_W_per_m_K": {"pure": 43.2, "1e17 per cm³": 43.1, "1e18 per cm³": 42.3, "1e19 per cm³": 36.8, "1e20 per cm³": 21.4, "1e21 per cm³": 8.65}, "defects_per_cm3_that_lower_it_by": {"a tenth": 6.1e+18, "half": 9.7e+19}, "with_1e20_defects_per_cm3": {"fall_at_300_K_percent": 50, "added_thermal_resistivity_at_300_K_m_K_per_kW": 24, "conductivity_at_300_K_with_part_of_the_scattering_W_per_m_K": {"the change of mass alone": 37.2, "the change of the bonds alone": 20.4}, "other_conductivities_W_per_m_K": {"at 200 K": {"pure": 70.5, "with_defects": 29.0}, "at 400 K": {"pure": 30.7, "with_defects": 17.2}, "at 600 K": {"pure": 19.0, "with_defects": 12.4}, "with boundaries that limit free paths to 20 nm, at 300 K": {"pure": 7.19, "with_defects": 5.27}, "with boundaries that limit free paths to 100 nm, at 300 K": {"pure": 16.6, "with_defects": 9.42}, "with boundaries that limit free paths to 1000 nm, at 300 K": {"pure": 31.2, "with_defects": 14.5}}, "below_which_half_of_the_heat_is_carried_by_relaxation_times_at_300_K": {"frequency_THz": {"pure": 1.8}, "free_path_nm": {"pure": 190}}, "mean_scattering_rates_of_phonons_at_300_K_per_ns": {"0.5 THz": {"by_the_defects": 0.11, "by_their_mass_alone": 0.0076, "by_their_bonds_alone": 0.1, "in_the_pure_crystal": 2.2}, "1 THz": {"by_the_defects": 2.6, "by_their_mass_alone": 0.13, "by_their_bonds_alone": 2.9, "in_the_pure_crystal": 4.8}, "1.5 THz": {"by_the_defects": 39, "by_their_mass_alone": 0.75, "by_their_bonds_alone": 55, "in_the_pure_crystal": 9.0}, "2 THz": {"by_the_defects": 63, "by_their_mass_alone": 3.9, "by_their_bonds_alone": 71, "in_the_pure_crystal": 30}, "3 THz": {"by_the_defects": 65, "by_their_mass_alone": 19, "by_their_bonds_alone": 69, "in_the_pure_crystal": 49}, "4 THz": {"by_the_defects": 14, "by_their_mass_alone": 6.5, "by_their_bonds_alone": 19, "in_the_pure_crystal": 85}}}, "lowest_resonance": {"frequency_THz": 3.5}, "the_guest's_neighbours": [{"to": "3 Ga", "distance_Å": 2.0, "stretching_constant_eV_per_Å2": 4.2}, {"to": "1 Ga", "distance_Å": 3.02, "stretching_constant_eV_per_Å2": -0.1}], "As's_neighbours_in_the_pure_crystal": [{"to": "4 Ga", "distance_Å": 2.46, "stretching_constant_eV_per_Å2": 5.9}], "principal_stiffnesses_against_moving_that_atom_alone_eV_per_Å2": {"O": [2.6, 9.9, 9.9], "As in the pure crystal": [11.4, 11.4, 11.4]}}, "HSE06": {"mean_conductivity_at_300_K_W_per_m_K": {"pure": 46.9, "1e17 per cm³": 46.8, "1e18 per cm³": 45.9, "1e19 per cm³": 39.8, "1e20 per cm³": 23.0, "1e21 per cm³": 9.33}, "defects_per_cm3_that_lower_it_by": {"a tenth": 5.8e+18, "half": 9.4e+19}, "with_1e20_defects_per_cm3": {"fall_at_300_K_percent": 51, "added_thermal_resistivity_at_300_K_m_K_per_kW": 22, "conductivity_at_300_K_with_part_of_the_scattering_W_per_m_K": {"the change of mass alone": 40.3, "the change of the bonds alone": 21.9}, "other_conductivities_W_per_m_K": {"at 200 K": {"pure": 76.5, "with_defects": 31.2}, "at 400 K": {"pure": 33.4, "with_defects": 18.5}, "at 600 K": {"pure": 20.8, "with_defects": 13.3}, "with boundaries that limit free paths to 20 nm, at 300 K": {"pure": 7.42, "with_defects": 5.43}, "with boundaries that limit free paths to 100 nm, at 300 K": {"pure": 17.3, "with_defects": 9.79}, "with boundaries that limit free paths to 1000 nm, at 300 K": {"pure": 33.3, "with_defects": 15.3}}, "below_which_half_of_the_heat_is_carried_by_relaxation_times_at_300_K": {"frequency_THz": {"pure": 1.8}, "free_path_nm": {"pure": 220}}, "mean_scattering_rates_of_phonons_at_300_K_per_ns": {"0.5 THz": {"by_the_defects": 0.094, "by_their_mass_alone": 0.0072, "by_their_bonds_alone": 0.09, "in_the_pure_crystal": 1.9}, "1 THz": {"by_the_defects": 2.3, "by_their_mass_alone": 0.12, "by_their_bonds_alone": 2.5, "in_the_pure_crystal": 4.4}, "1.5 THz": {"by_the_defects": 33, "by_their_mass_alone": 0.7, "by_their_bonds_alone": 45, "in_the_pure_crystal": 7.9}, "2 THz": {"by_the_defects": 65, "by_their_mass_alone": 3.6, "by_their_bonds_alone": 74, "in_the_pure_crystal": 27}, "3 THz": {"by_the_defects": 68, "by_their_mass_alone": 20, "by_their_bonds_alone": 70, "in_the_pure_crystal": 50}, "4 THz": {"by_the_defects": 13, "by_their_mass_alone": 6.6, "by_their_bonds_alone": 21, "in_the_pure_crystal": 70}}}, "lowest_resonance": {"frequency_THz": 3.6}, "the_guest's_neighbours": [{"to": "3 Ga", "distance_Å": 2.01}, {"to": "1 Ga", "distance_Å": 3.03}], "As's_neighbours_in_the_pure_crystal": [{"to": "4 Ga", "distance_Å": 2.45, "stretching_constant_eV_per_Å2": 6.1}], "principal_stiffnesses_against_moving_that_atom_alone_eV_per_Å2": {"O": [3.0, 10.4, 10.4], "As in the pure crystal": [11.9, 11.9, 11.9]}}, "PBEsol": {"no_result": "By the symmetry of its structure in PBEsol, some of the guest's principal stiffnesses should be equal, but they came out 14% apart. So the force constants that PBEsol takes from r²SCAN don't fit that structure, and no values are given."}}, "agreement": "At 300 K, 1e20 of these defects per cm³ lower the mean conductivity by 50% in r²SCAN and 51% in HSE06. So the methods agree closely on the added resistivity, whose largest value is 1.07 times the smallest. Beside that of the As that it replaces, the guest's mean stiffness is 35% lower in r²SCAN and 33% lower in HSE06. In r²SCAN and HSE06 the change of the bonds alone scatters more than that of mass. The lowest resonance is at 3.5 THz in r²SCAN and 3.6 THz in HSE06.", "structure": {"host": {"cell_in_Å": {"r²SCAN": {"a": 5.672}, "HSE06": {"a": 5.667}, "PBEsol": {"a": 5.683}}, "sites_in_r²SCAN": [["Ga", "4a", 0.0, 0.0, 0.0], ["As", "4c", 0.25, 0.25, 0.25]], "starting_structure": "a measured one from the Crystallography Open Database"}, "the_guest's_place_in_r²SCAN_as_fractions_of_the_cell": [0.188, 0.188, 0.312], "nearby_atoms_in_r²SCAN_in_Å_from_the_guest_with_x_along_a_and_y_in_the_plane_of_a_and_b": [["O", 0.0, 0.0, 0.0], ["Ga", -0.95, -0.95, -1.49], ["Ga", 1.49, -0.95, 0.95], ["Ga", -0.95, 1.49, 0.95], ["Ga", 1.74, 1.74, -1.74], ["As", -2.48, -2.48, -0.31], ["As", 0.31, -2.48, 2.48], ["As", -2.48, 0.31, 2.48], ["As", -2.39, 0.35, -3.08], ["As", 3.08, 0.35, 2.39], ["As", 3.08, -2.39, -0.35], ["As", 0.35, -2.39, -3.08], ["As", -2.39, 3.08, -0.35], ["As", 0.35, 3.08, 2.39], ["Ga", -1.09, -3.93, 1.09], ["Ga", -1.09, -1.09, 3.93], ["Ga", -3.93, -1.09, 1.09]]}, "notes": {"on all the methods": ["These values are for this defect alone, spread at random, with no clusters or precipitates. The higher concentrations may be far more than the crystal can dissolve.", "Scattering by the defect's spin, or by its hopping between equivalent distortions, is left out.", "In r²SCAN the guest has moved 0.6 Å off the site of the As that it replaces, so it isn't a plain substitution.", "Spin–orbit coupling is left out.", "In r²SCAN, the added resistivity at 1e20 per cm³ changes by 1.1% without the finest mesh of wavevectors, by relaxation times, and by 0.25% if the second neighbours' own force constants come from the strain alone.", "The pure crystal's own force constants and scattering rates were calculated once beforehand, in 113 core-hours, which the runs below leave out."]}, "run_times": ["r²SCAN relaxation in VASP, 6 runs (64 to 216 atoms): 226 to 2,497 s each on 32 vCPUs (AMD EPYC, Intel Xeon).", "r²SCAN relaxation in VASP (64 atoms): 277 s on 16 vCPUs (AMD EPYC).", "r²SCAN force constants in VASP, 2 runs (64 atoms): 512 to 1,743 s each on 16 vCPUs (AMD EPYC).", "the change in the force constants, and the supercell's stability, 5 runs: 1 to 2 s each on 4 vCPUs (AMD EPYC, Intel Xeon).", "r²SCAN force constants in VASP, 4 runs (216 atoms): 2,531 to 4,658 s each on 32 vCPUs (AMD EPYC, Intel Xeon).", "the T-matrix, and the Boltzmann equation in phono3py, 3 runs: 282 to 390 s each on 16 vCPUs (AMD EPYC, Intel Xeon).", "the scattering's phase shifts, for any resonances, 3 runs: 70 to 82 s each on 16 vCPUs (AMD EPYC, Intel Xeon).", "HSE06 relaxation in VASP (64 atoms): 818 s on 16 vCPUs (AMD EPYC).", "HSE06 single point, with the orbitals' phases, in VASP (64 atoms): 575 s on 16 vCPUs (AMD EPYC).", "HSE06 force constants in VASP, 4 runs (64 atoms): 1,340 to 1,771 s each on 16 vCPUs (AMD EPYC, Intel Xeon).", "PBEsol relaxation in VASP, 2 runs (64 atoms): 62 to 650 s each on 16 vCPUs (AMD EPYC, Intel Xeon).", "PBEsol force constants in VASP, 2 runs (64 atoms): 501 to 796 s each on 16 vCPUs (AMD EPYC, Intel Xeon).", "PBEsol relaxation in VASP, 2 runs (64 atoms): 800 to 1,020 s each on 32 vCPUs (AMD EPYC, Intel Xeon)."]}